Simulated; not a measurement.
{"kind": "a ferroelectric domain wall's energy and its barrier to moving", "material": "HfO₂", "phase": "the polar orthorhombic phase (Pca2₁), with its long axis a, its polar and spacer layers of oxygen stacked along b, and its polar axis c. Its non-polar parent is taken as the cubic fluorite", "condition": "on its own relaxed lattice", "wall": "head-to-tail 90° wall on (101), a twin that exchanges a and c, by the operation (c,b,a)", "domains": "B is A under the operation (c,b,a) about a cation's site of the cubic fluorite. The tetragonal pattern is the oxygen columns' alternating shift along a.", "route": "As the wall moves, each oxygen stays within its own tetrahedron of cations.", "method": "Plane-wave PAW DFT at 0 K, with no applied field and no zero-point energy, in our DFT code, whose builds are named with the runs below. The main method is r²SCAN+rVV10, on whose forces the structures were relaxed. The periodic cell has 180 sites and two walls, and is 54 Å long. Its first two vectors are the single domain's, and its third was free. The two domains were joined at a plane and relaxed, from 1 start. The learned potential PET-MAD then relaxed 15 shaken or shifted copies of one wall, and found no other low form that passed our tests. The step is a climbing elastic band of 9 images, on which one wall moves by 3.63 Å to its next like place, everywhere at once. PET-MAD relaxed 4 starting paths, and DFT 1 of them, with steps that the potential proposed. For those starts and steps, a rough term for long-range electric fields was added to the potential. All that was done again in r²SCAN and PBEsol, each from its own relaxed crystal. The values in LDA and HSE06 are single points on the main method's structures, stretched to each one's own lattice, which tend to agree better than separate relaxations would. Our DFT code's energies are on a 3×4×1 k-mesh through Γ, where the relaxations had it shifted, at a cutoff of 540 eV (510 in HSE06). Its search for lower electronic states was on for each of those points, which were closed shells, without spin. A real wall moves far more easily, by small nuclei and with the help of heat.", "numerical_checks": "In a few early wurtzites and PbTiO₃, VASP's wall energies and barriers on the same structures lay within 3% of these. In 19 walls a search three times as wide changed no energy by over 0.1%, and lowered no barrier by over 3.4 mJ/m² (7%). In short cells of 17 wurtzites and PbTiO₃ the RPA's wall energies lay 3 to 14% over r²SCAN's, and its barriers within 9%. In AgI, CuI and CuBr its energies were 25 to 290% higher, and its barriers up to 41%. In nine fluorites its energies lay within 3%, but for the Pbca wall's, which were about 10 mJ/m² (35 to 71%) lower, and its barriers were up to 54% higher. In longer cells GaN's values moved by under 1%, and the energy and barrier of PbTiO₃'s 90° wall by 1.5 and 11%.", "series": ["Domain walls in HfO₂, on its own relaxed lattice, changing the wall", "The head-to-tail 90° wall on (101), a twin that exchanges a and c, by the operation (c,b,a), moving so that each oxygen stays within its own tetrahedron of cations, in crystals of the fluorite family on their own lattices, changing the crystal"], "lab_check": "No measured wall energy, barrier or binding energy was found for HfO₂ or ZrO₂, so these values are unchecked. Of the first twelve 180° walls calculated in Hf₀.₅Zr₀.₅O₂, the main method's lowest is the one that is locally Pbca, which is the one that has been imaged (PMC8814215). That is a weak test, since earlier calculations agree. A preprint's line scans find more La at two of HfO₂'s walls than in the domains (arXiv:2603.15041), and our mark, set beforehand, was that La paired with a vacancy binds by over 0.05 eV at more than half of the walls. It does so at four of the six that were calculated, one of them by only 0.07 eV, and the other two give no binding, since the vacancy hops. That too is weak, as it tests only a sign, and our rule for telling a hop was settled after those runs.", "wall_energy_mJ_per_m2": {"r²SCAN+rVV10": 445.6, "r²SCAN": 441.4, "PBEsol": 405.8, "LDA": 415.1, "HSE06": 437.9}, "barrier_to_one_step_mJ_per_m2": {"r²SCAN+rVV10": 204.8, "r²SCAN": 196.2, "PBEsol": 191.6, "LDA": 200.6, "HSE06": 175.6}, "agreement": "The methods agree on the sign of the wall's energy, and span 9% of the largest value. The methods agree on the sign of the barrier, and span 14% of the largest value.", "frame": "The wall lies in the xy plane, with the domain A above it and B below, and a step moves it upwards, so that B grows. From the non-polar parent, A's cations are shifted against its anions towards +x, and B's towards −x, and at a 90° wall both towards +z as well. A row is a line of atoms along x.", "in_r²SCAN+rVV10": {"single_domain": {"lattice_Å": {"a": 5.231, "b": 5.018, "c": 5.043}, "change_of_polarisation_as_the_wall_passes_by_Berry_phases_µC_per_cm2": 75.0}, "expansion_across_the_wall_pm": -2, "offset_of_A's_cation_lattice_from_B's_along_x_and_y_pm": [21, -13], "rows_across_the_wall": {"columns": "element, height above the wall (Å), shift along x (Å) from the middle of its four cations in the cubic parent", "rows": ["O -8.2 0.399", "O -8.2 0.001", "O -6.4 0.401", "O -6.4 0.001", "O -4.6 0.393", "O -4.6 0.010", "O -2.7 0.423", "O -2.7 0.007", "O -0.9 0.428", "O -0.9 -0.015", "O 0.9 -0.238", "O 0.9 -0.019", "O 2.7 -0.378", "O 2.7 -0.018", "O 4.5 -0.377", "O 4.5 -0.010", "O 6.3 -0.388", "O 6.3 -0.003", "O 8.2 -0.397", "O 8.2 -0.001"]}, "bonds_and_charges": {"about": "An ion's neighbours are the counter-ions within 1.27 times the mean of its three shortest bonds.", "in_a_domain": {"Hf": {"ions_by_number_of_neighbours": {"7": 4}, "shortest_mean_longest_bond_Å": [2.029, 2.143, 2.226], "least_and_most_Bader_charge": [2.73, 2.73]}, "O": {"least_and_most_Bader_charge": [-1.37, -1.36]}}, "within_2.9_Å_of_the_wall": {"Hf": {"ions_by_number_of_neighbours": {"7": 7, "8": 1}, "shortest_mean_longest_bond_Å": [2.0, 2.154, 2.598], "least_and_most_Bader_charge": [2.72, 2.74]}, "O": {"least_and_most_Bader_charge": [-1.4, -1.33]}}, "the_same_at_the_top_of_the_step": {"Hf": {"ions_by_number_of_neighbours": {"7": 4, "8": 2}, "shortest_mean_longest_bond_Å": [1.969, 2.176, 2.516], "least_and_most_Bader_charge": [2.73, 2.75]}, "O": {"least_and_most_Bader_charge": [-1.39, -1.33]}}}, "step": {"wall's_area_in_the_cell_Å2": 36.5, "images'_energies_meV": [0, 16, 71, 156, 261, 399, 466, 379, 171, 34, 0], "share_of_the_step's_dipole_by_formal_charges": [0.0, 0.04, 0.11, 0.2, 0.28, 0.38, 0.52, 0.69, 0.83, 0.93, 1.0], "furthest_move": "O, by 1.39 Å", "order": "The cell's 2 moving rows go together.", "field_that_would_tilt_every_image_below_the_start_to_first_order_MV_per_cm": 17.0}}, "in_r²SCAN": {"lattice_Å": {"a": 5.246, "b": 5.03, "c": 5.059}, "change_of_polarisation_as_the_wall_passes_by_Berry_phases_µC_per_cm2": 72.3}, "in_PBEsol": {"lattice_Å": {"a": 5.228, "b": 5.018, "c": 5.042}, "change_of_polarisation_as_the_wall_passes_by_Berry_phases_µC_per_cm2": 75.5}, "band_edges": {"about": "On the k-mesh, with the potentials lined up in the middles of the domains. The twins' steps in the potential leave a field in each domain, which moves the edges too.", "r²SCAN+rVV10": {"gap_of_a_single_domain_eV": 4.941, "gap_of_the_cell_with_walls_eV": 4.823, "shifts_of_its_valence_and_conduction_edges_eV": [0.03, -0.09], "rise_of_an_electron's_potential_energy_from_B_to_A_eV": 0.18}, "HSE06": {"gap_of_a_single_domain_eV": 6.071, "gap_of_the_cell_with_walls_eV": 5.952, "shifts_of_its_valence_and_conduction_edges_eV": [0.03, -0.09], "rise_of_an_electron's_potential_energy_from_B_to_A_eV": 0.19}}, "structure_in_r²SCAN+rVV10": {"about": "The atoms within 5.5 Å of the plane where the domains were joined, in Å.", "cell": [[7.266, 0.0, 0.0], [0.0, 5.018, 0.0], [3.5, -0.255, 54.421]], "atoms": ["Hf 5.245 -0.031 -4.427", "Hf 1.364 -0.021 -4.664", "O 3.250 4.026 -4.569", "O 4.122 1.660 -4.459", "O 6.994 3.625 -4.501", "O 6.888 0.960 -5.369", "Hf 3.196 2.677 -2.807", "Hf 7.109 2.669 -2.612", "O 5.129 3.623 -2.775", "O 6.004 0.948 -2.702", "O 1.582 4.100 -2.677", "O 1.539 1.712 -3.613", "Hf 1.677 -0.031 -0.739", "Hf 5.164 -0.055 -1.023", "O 7.028 4.023 -0.880", "O 8.034 1.762 -1.088", "O 3.482 3.723 -0.938", "O 3.361 1.167 -1.330", "Hf 7.180 2.524 0.861", "Hf 3.730 2.554 0.836", "O 9.098 3.514 0.837", "O 8.416 0.899 1.080", "O 5.279 3.918 0.939", "O 5.524 1.622 0.027", "Hf 5.309 -0.153 2.817", "Hf 9.161 -0.182 2.639", "O 3.514 3.455 2.768", "O 3.661 0.801 1.840", "O 7.260 3.906 2.612", "O 6.393 1.557 2.657", "Hf 3.395 2.507 4.665", "Hf 7.261 2.509 4.359", "O 5.392 3.482 4.460", "O 4.507 0.817 4.525", "O 8.891 3.863 4.591", "O 9.042 1.510 3.746", "O 7.126 0.819 5.483"]}, "run_times": ["r²SCAN+rVV10 relaxation of the unit cell in our DFT code, with starts or steps proposed by the learned potential PET-MAD, and its Berry phases (12 atoms): 73 s on 8 vCPUs (AMD EPYC).", "r²SCAN+rVV10 relaxations and elastic bands of a clean wall in our DFT code, with starts or steps proposed by the learned potential PET-MAD and a rough term for long-range fields (180 atoms): 7,806 s on 16 vCPUs (AMD EPYC).", "r²SCAN+rVV10 single points in our DFT code, with a search for lower electronic states (180 atoms): 1,933 s on 16 vCPUs (AMD EPYC).", "LDA relaxation of the unit cell in our DFT code, with starts or steps proposed by the learned potential PET-MAD, and its Berry phases (12 atoms): 55 s on 8 vCPUs (AMD EPYC).", "LDA single points in our DFT code, with a search for lower electronic states (180 atoms): 502 s on 16 vCPUs (AMD EPYC).", "HSE06 relaxation of the unit cell in our DFT code, with starts or steps proposed by the learned potential PET-MAD (12 atoms): 63 s on 8 vCPUs (AMD EPYC).", "HSE06 single points in our DFT code, with a search for lower electronic states (180 atoms): 245 s on one H200.", "r²SCAN relaxation of the unit cell in our DFT code, with starts or steps proposed by the learned potential PET-MAD, and its Berry phases (12 atoms): 61 s on 8 vCPUs (AMD EPYC).", "r²SCAN relaxations and elastic bands of a clean wall in our DFT code, with starts or steps proposed by the learned potential PET-MAD and a rough term for long-range fields (180 atoms): 7,045 s on 16 vCPUs (AMD EPYC).", "r²SCAN single points in our DFT code, with a search for lower electronic states (180 atoms): 2,136 s on 16 vCPUs (AMD EPYC).", "PBEsol relaxation of the unit cell in our DFT code, with starts or steps proposed by the learned potential PET-MAD, and its Berry phases (12 atoms): 63 s on 8 vCPUs (AMD EPYC).", "PBEsol relaxations and elastic bands of a clean wall in our DFT code, with starts or steps proposed by the learned potential PET-MAD and a rough term for long-range fields (180 atoms): 7,017 s on 16 vCPUs (AMD EPYC).", "PBEsol single points in our DFT code, with a search for lower electronic states (180 atoms): 573 s on 16 vCPUs (Intel Xeon)."]}